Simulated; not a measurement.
{"material": "amorphous Ge₂₂Te₄₆Se₃₂", "family": "infrared chalcogenide glasses", "design": {"base": "Te", "second": "Se", "second_percent": 32, "third": "Ge", "third_percent": 22, "fourth": null, "fourth_percent": 0}, "nominal_atomic_percent": {"Ge": 22.0, "Se": 32.0, "Te": 46.0}, "method": "A learned potential (a NEP) cooled 6 melts of about 100 atoms (starting temperature 1200 K) at 0.7 K/ps, under 0.3 GPa, and another, PET-MAD, annealed them. r²SCAN+rVV10 then relaxed each glass's atoms and volume at 0 K. The melts were cooled under a load, which was chosen to bring six trial glasses near their measured densities. So fast a quench leaves more disorder than a real glass has, and the composition may really crystallise or unmix. VASP then calculated the cells in r²SCAN+rVV10 at one k-point, without spin. A cell counts as relaxed if no force is over 0.15 eV/Å. A learned potential proposes how the ions follow a strain or a field, and directions in which it slides are pinned. That can leave one cell's modulus a fifth too high. The moduli are Voigt's averages, an upper bound. Neighbours are counted within 0.4 Å of the sum of their covalent radii but not across four-membered rings, and their means are over the atoms. The mean bond length averages each kind of bond's median. The formation energy is from the elements' crystals and molecules, whose runs had their own cutoff and k-meshes, with no correction. The electrons' responses are plain r²SCAN's. The spectrum is of independent electrons on a finer mesh, with the empty bands raised by HSE06's shift. Tauc's line is fitted where α is 100,000 to 400,000 per cm. The index is at 1550 nm, from that spectrum alone. The index leaves out the defects' absorption, below the Tauc gap or under 0.25 eV in r²SCAN. A nearly gapless cell's index can be a fifth from the others'.", "check_against_measurements": {"summary": "Against measurements on chalcogenide films and glasses, this method's mean error, and its root-mean-square error in a change, were: density 3% low and 4% (32 cases, and 1 with no value); Young's modulus 14% low and 20% (32 cases); index 7% high and 11% (18 cases); dielectric constant κ 4% high and 24% (8 cases, and 2 with no value); Tauc gap 22% low and 29% (27 cases). Over amorphous materials of all sorts, they were 1% high and 2% for 50 bond lengths, and 1% high and 13% for 53 coordination numbers. Between like materials the Tauc gap did no better than predicting no change. There were too few cases to judge dielectric constant κ. No formation energy or thermal conductivity was compared.", "properties": {"density": {"bar": "met", "least_change_taken_as_resolved": "10%"}, "Young's modulus": {"bar": "missed, with an error in a change of 20%, against a bar of 13% and 44% for predicting no change", "least_change_taken_as_resolved": "22%"}, "refractive index": {"bar": "missed, with an error in a change of 11%, against a bar of 3.5% and 22% for predicting no change", "least_change_taken_as_resolved": "13%"}, "mean bond length": {"bar": "missed, with an error in a change of 2.7% among films, against a bar of 2% and 22% for predicting no change", "least_change_taken_as_resolved": "4%"}, "mean coordination number": {"bar": "missed, with an error in a change of 13% (15% among films), against a bar of 10% and 69% for predicting no change", "least_change_taken_as_resolved": "17%"}}, "failed": {"Tauc gap, between like materials": "an error in a change of 29%, against a bar of 9% and 24% for predicting no change"}}, "remarks": ["Tauc's line is fitted to the cells' mean r²SCAN spectrum of independent electrons, raised by that much, where α is 100,000 to 400,000 cm⁻¹."], "density_g_per_cm3": {"mean": 4.965, "standard_error": 0.032, "cells": 6}, "youngs_modulus_gpa": {"mean": 18.32, "standard_error": 0.786, "cells": 6}, "refractive_index": {"mean": 3.573, "standard_error": 0.141, "cells": 4}, "tauc_gap_ev": {"mean": 0.827, "standard_error": 0.089, "cells": 4}, "mean_coordination": {"mean": 2.487, "standard_error": 0.008, "cells": 6}, "mean_bond_length_angstrom": {"mean": 2.557, "standard_error": 0.001, "cells": 6}, "formation_energy_ev_per_atom": {"mean": -0.043, "standard_error": 0.002, "cells": 6}, "reuss_lower_bound_on_youngs_modulus_gpa": 17.08, "neighbours": {"Ge": {"Ge": {"number": 0.045, "median_distance_angstrom": 2.452}, "Se": {"number": 2.538, "median_distance_angstrom": 2.387}, "Te": {"number": 1.333, "median_distance_angstrom": 2.621}}, "Se": {"Ge": {"number": 1.745, "median_distance_angstrom": 2.387}, "Te": {"number": 0.25, "median_distance_angstrom": 2.571}}, "Te": {"Ge": {"number": 0.638, "median_distance_angstrom": 2.621}, "Se": {"number": 0.174, "median_distance_angstrom": 2.571}, "Te": {"number": 1.333, "median_distance_angstrom": 2.806}}}, "spectrum": {"note": "Near and below the gap it includes the defect states that so fast a quench leaves.", "photon_energy_ev": [0.3, 0.8, 1.3, 1.8, 2.3, 2.8, 3.3, 3.8], "epsilon_2": [0.0, 1.611, 4.04, 7.718, 10.306, 10.629, 9.737, 8.413]}, "notes_on_the_results": {"remarks": ["Cell 1 gave no response to a field. Its gap in r²SCAN is under 0.25 eV, which is too narrow for a finite field.", "Cell 2 gave no response to a field. The electrons didn't reach self-consistency.", "Cell 3 gave no response to a field. Its ε∞ was very uneven or far too large, as a level in the gap can make it, and is left out.", "HSE06's highest filled and lowest empty levels at Γ, which may be a defect's, lie 0.54, 1.12, 0.98, 1.23 eV apart in the cells. It puts the six levels on each side of the gap 0.40 eV further apart, on average, than r²SCAN does.", "The cells' own indices are 3.942, 3.594, 3.372, 3.351, and those cells' mean density is 4.972 g/cm³."]}, "run_times": ["melt and quench on a learned NEP in LAMMPS, and an anneal on PET-MAD-S 1.6, 6 runs (100 atoms): 1,061 to 1,661 s each on 4 vCPUs (AMD EPYC).", "r²SCAN+rVV10 relaxation in VASP, 6 runs (100 atoms): 505 to 2,236 s each on 16 vCPUs (AMD EPYC, Intel Xeon).", "r²SCAN response to a field in VASP, with no result, 2 runs: 61 to 9,209 s each on 16 vCPUs (AMD EPYC, Intel Xeon).", "r²SCAN+rVV10 elastic constants in VASP, 6 runs (100 atoms): 648 to 1,167 s each on 16 vCPUs (AMD EPYC, Intel Xeon).", "HSE06 levels in VASP, 4 runs (100 atoms): 166 to 250 s each on 16 vCPUs (AMD EPYC, Intel Xeon).", "r²SCAN optical spectrum in VASP, 4 runs (100 atoms): 793 to 1,062 s each on 16 vCPUs (AMD EPYC).", "r²SCAN response to a field in VASP, 2 runs (100 atoms): 3,186 to 4,561 s each on 16 vCPUs (AMD EPYC).", "r²SCAN+rVV10 force constants in VASP, 2 runs (100 atoms): 629 to 906 s each on 16 vCPUs (AMD EPYC, Intel Xeon)."]}